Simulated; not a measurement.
{"subject": "Diffusion of Ru along the coincidence interface of Cu(111) with Ta-terminated trigonal Ta2N(0001)", "series": ["Solutes and the host's own atoms diffusing along the coincidence interface of Cu(111) with Ta-terminated trigonal Ta2N(0001), in which the moving element changes", "Diffusion of Ru along interfaces of Cu (fcc), in which the liner or cap changes"], "method": "Plane-wave PAW r²SCAN, at a cutoff of 510 eV, with no spin–orbit coupling, zero-point energy, tunnelling or entropy. The periodic cell has 435 sites and one defect, 15.8 Å from its images. Its size is fixed, as are the atoms at its second interface, 14.7 Å away through the Cu and 9.8 Å on the other side. The perfect crystal's cell has 108 sites, and meshes that are about as dense. A learned potential proposed the defect's forms and the hops between them, some of several atoms at once, from 4.5 Å into the Cu, where heights are negative, to 1.0 Å beyond the interface. The guest wasn't tried on the sites of the Ta2N or inside that, where it may lie lower. An optimiser of ours then relaxed on r²SCAN's forces the forms that might be lowest, and the forms and saddles of the lowest routes, aiming at 0.03 eV/Å, on 2 k-points and with a Gaussian smearing of 0.25 eV. It passed by those of the host's hops that the potential, corrected by the case's DFT results, put about 0.3 eV or more under their route's top. Hops in which atoms pass from site to site in a ring round the cell were left out. Each relaxed hop was traced from end to end, in steps that move no atom by more than about 1 Å, so a short one may have no points but its ends and its top. No frequencies were calculated. Each energy is a single point on 12 k-points, with a search for lower electronic states, extrapolated from a smearing of 0.15 eV. There the program solves a few k-points and interpolates to the rest, and the search's trials take a coarser mesh. The other methods are such single points on r²SCAN's deciding structures, on 12 k-points, scaled to their own volume of Cu: PBEsol (480 eV, lengths × 0.9964) and RPBE (480 eV, lengths × 1.0269). Lengths, charges and moments are r²SCAN's. A route is a chain of hops that carries Ru on without end, at least partly along the named direction, and its migration barrier is its highest point over that defect's lowest form. A guest and its vacancy or extra atom travel together, within about half the cell's width, so routes on which they part are left out. Each activation energy counts from the lowest state in its own cell, so where the interface binds the mover it can have a higher one than the crystal and still carry more. An activation energy adds the cost of forming that defect from the lowest state of Ru in the same cell, with the host's atoms taken from or given to the perfect crystal.", "known_errors": "In random cases without a gap, a second search, twice as hard and on another potential, changed the easiest direction's value by 0.03 eV on average (2% of the mean value), and by over 0.1 eV in 4 of 32, and the other direction's by 0.02 eV on average (1% of the mean value), and by over 0.1 eV in 3 of 32. In tests, mostly of metals' grain boundaries, a new search in a cell of about twice the area changed the easiest direction's value by 0.15 eV on average (8% of the mean value), and by over 0.1 eV in 7 of 12, and the other direction's by 0.13 eV on average (6% of the mean value), and by over 0.1 eV in 3 of 11. One ordered boundary or interface at 0 K isn't a real one, which is more disordered and has many routes.", "lab_check": "This sort missed its lab check, of activation energies along wires' interfaces. Differences between liners or caps were off by 0.39 eV, or 128% of their measured size. Real liners and caps are often amorphous, and ours are crystals.", "clean_interface": {"method": "r²SCAN", "surface_cells_of_wire_and_partner": [13, 9], "angle_between_their_shortest_lattice_vectors_deg": 13.9, "wire_strain_percent": 0, "partner_principal_strains_percent": [-1.2, -1.2], "wire_thickness_A": 14.7, "partner_thickness_A": 9.8, "wire_atoms_in_a_full_layer": 13, "wire_atoms_added_at_the_interface": 0, "wires_outer_layers": [{"atoms": 13, "spacing_from_the_partners_first_layer_A": 2.23}], "pairs_across_the_interface": {"Cu-N": {"shortest_A": 3.5}, "Cu-Ta": {"shortest_A": 2.48, "within_3.62_A": {"pairs_per_nm2": 51.4, "mean_A": 2.85}}}, "work_of_separation_J_m2": 3.96, "work_of_parting_one_layer_within_the_wire_J_m2": 2.92, "found_by": "learned potentials' searches over translations and the number of the wire's atoms, with the lowest forms relaxed in r²SCAN. The orientation and termination were chosen, and the interface was kept sharp."}, "doubts": ["This cell has three times the area of our usual one for this interface, in which a defect can join its own image, so other movers' values in that one aren't strictly comparable."], "in_the_perfect_crystal": [{"defect": "Ru on a site", "searched": {"PET-MAD": {"starts": 5, "forms": 1}, "r²SCAN": {"forms": 1}}, "forms": [{"form": "A", "Ru": {"neighbours_A": {"Cu": [2.55, 2.55, 2.55, 2.55, 2.55, 2.56, 2.56, 2.56, 2.56, 2.56, 2.56, 2.56]}, "next_atom_beyond_those_A": 3.58, "Voronoi_volume_A3": 11.8, "from_the_nearest_Cu_site_A": 0.0, "Bader_charge_e": -0.25, "moment_muB": -0.0}, "over_the_lowest_form_eV": {"r²SCAN": 0.0}}], "lowest_form_over_the_lowest_state_of_Ru_here_eV": {"r²SCAN": 0.0, "PBEsol": 0.0, "RPBE": 0.0}}, {"defect": "Ru in place of Cu, with one Cu vacancy", "searched": {"PET-MAD": {"starts": 20, "forms": 6, "paths": 9}, "r²SCAN": {"forms": 6, "paths": 1}}, "forms": [{"form": "A", "Ru": {"neighbours_A": {"Cu": [2.54, 2.55, 2.55, 2.55, 2.55, 2.55, 2.56, 2.56, 2.56, 2.56, 2.56, 2.56]}, "next_atom_beyond_those_A": 3.56, "Voronoi_volume_A3": 11.8, "from_the_nearest_Cu_site_A": 0.02, "Bader_charge_e": -0.25, "moment_muB": -0.0}, "emptiest_Cu_site_before_it_was_emptied": {"neighbours_A": {"Cu": [2.53, 2.53, 2.53, 2.53, 2.53, 2.53, 2.53, 2.53, 2.53, 2.53, 2.53, 2.53]}, "next_atom_beyond_those_A": 3.58, "Voronoi_volume_A3": 11.4}, "nearest_atom_to_that_site_now_A": 2.48, "Ru_to_that_A": 4.36, "over_the_lowest_form_eV": {"r²SCAN": 0.0}}, {"form": "B", "Ru": {"neighbours_A": {"Cu": [2.55, 2.55, 2.55, 2.56, 2.56, 2.56, 2.56, 2.56, 2.56, 2.56, 2.56, 2.56]}, "next_atom_beyond_those_A": 3.57, "Voronoi_volume_A3": 11.8, "from_the_nearest_Cu_site_A": 0.01, "Bader_charge_e": -0.26, "moment_muB": -0.0}, "emptiest_Cu_site_before_it_was_emptied": {"neighbours_A": {"Cu": [2.53, 2.53, 2.53, 2.53, 2.53, 2.53, 2.53, 2.53, 2.53, 2.53, 2.53, 2.53]}, "next_atom_beyond_those_A": 3.58, "Voronoi_volume_A3": 11.4}, "nearest_atom_to_that_site_now_A": 2.49, "Ru_to_that_A": 5.65, "over_the_lowest_form_eV": {"r²SCAN": 0.05}}, {"form": "C", "Ru": {"neighbours_A": {"Cu": [2.55, 2.55, 2.55, 2.55, 2.56, 2.56, 2.56, 2.56, 2.56, 2.56, 2.56, 2.58]}, "next_atom_beyond_those_A": 3.57, "Voronoi_volume_A3": 11.8, "from_the_nearest_Cu_site_A": 0.01, "Bader_charge_e": -0.25, "moment_muB": 0.0}, "emptiest_Cu_site_before_it_was_emptied": {"neighbours_A": {"Cu": [2.53, 2.53, 2.53, 2.53, 2.53, 2.53, 2.53, 2.53, 2.53, 2.53, 2.53, 2.53]}, "next_atom_beyond_those_A": 3.58, "Voronoi_volume_A3": 11.4}, "nearest_atom_to_that_site_now_A": 2.46, "Ru_to_that_A": 5.04, "over_the_lowest_form_eV": {"r²SCAN": 0.09}}, {"form": "D", "Ru": {"neighbours_A": {"Cu": [2.52, 2.52, 2.52, 2.52, 2.55, 2.55, 2.57, 2.57, 2.58, 2.58, 2.58]}, "next_atom_beyond_those_A": 3.49, "Voronoi_volume_A3": 12.7, "from_the_nearest_Cu_site_A": 0.06, "Bader_charge_e": -0.23, "moment_muB": -0.0}, "emptiest_Cu_site_before_it_was_emptied": {"neighbours_A": {"Cu": [2.53, 2.53, 2.53, 2.53, 2.53, 2.53, 2.53, 2.53, 2.53, 2.53, 2.53, 2.53]}, "next_atom_beyond_those_A": 3.58, "Voronoi_volume_A3": 11.4}, "nearest_atom_to_that_site_now_A": 2.46, "Ru_to_that_A": 2.46, "over_the_lowest_form_eV": {"r²SCAN": 0.13}}], "lowest_form_over_the_lowest_state_of_Ru_here_eV": {"r²SCAN": 1.13, "PBEsol": 1.23, "RPBE": 0.98}, "main_hops": [{"hop": 1, "between_forms": ["D", "D"], "atoms_that_move_A": [["Ru", 2.4]], "Ru_at_the_top": {"neighbours_A": {"Cu": [2.41, 2.41, 2.41, 2.41, 2.73, 2.73, 2.73, 2.73]}, "next_atom_beyond_those_A": 3.28, "Voronoi_volume_A3": 14.8, "Bader_charge_e": -0.04, "moment_muB": 1.37}, "top_over_its_two_ends_eV": {"r²SCAN": [1.14, 1.14]}, "top_over_the_lowest_form_eV": {"r²SCAN": 1.26}}], "lowest_route_in_any_direction": {"hops_in_a_repeat": 5, "repeat_A": 2.53, "highest_hop": 1, "migration_barrier_eV": {"r²SCAN": 1.26, "PBEsol": 1.33, "RPBE": 1.22}}}, {"defect": "Ru as an interstitial, or on a site beside an interstitial Cu atom", "not_calculated": "The learned potential put this defect's forms, and any routes that it found, over 1 eV above another's."}], "at_the_interface": [{"defect": "Ru on a site", "searched": {"PET-MAD": {"starts": 26, "forms": 10}, "r²SCAN": {"forms": 4}}, "forms": [{"form": "A", "Ru": {"height_A": -0.96, "neighbours_A": {"Ta": [2.44, 2.68], "Cu": [2.52, 2.55, 2.55, 2.55, 2.56, 2.6, 2.8, 2.82, 3.0]}, "next_atom_beyond_those_A": 3.16, "Voronoi_volume_A3": 13.2, "from_the_nearest_Cu_site_A": 0.17, "Bader_charge_e": -0.64, "moment_muB": 0.0}, "over_the_lowest_form_eV": {"r²SCAN": 0.0}}, {"form": "B", "Ru": {"height_A": -0.89, "neighbours_A": {"Cu": [2.48, 2.52, 2.59, 2.62, 2.62, 2.64, 2.71, 2.76, 2.9], "Ta": [2.55, 2.6, 2.9]}, "next_atom_beyond_those_A": 3.38, "Voronoi_volume_A3": 13.1, "from_the_nearest_Cu_site_A": 0.15, "Bader_charge_e": -0.67, "moment_muB": -0.0}, "over_the_lowest_form_eV": {"r²SCAN": 0.01}}, {"form": "C", "Ru": {"height_A": -0.99, "neighbours_A": {"Ta": [2.44, 2.75], "Cu": [2.5, 2.51, 2.56, 2.57, 2.58, 2.6, 2.64, 2.84, 2.96]}, "next_atom_beyond_those_A": 3.25, "Voronoi_volume_A3": 13.2, "from_the_nearest_Cu_site_A": 0.15, "Bader_charge_e": -0.63, "moment_muB": 0.0}, "over_the_lowest_form_eV": {"r²SCAN": 0.05}}], "lowest_form_over_the_lowest_state_of_Ru_here_eV": {"r²SCAN": 0.0, "PBEsol": 0.0, "RPBE": 0.0}}, {"defect": "Ru in place of Cu, with one Cu vacancy", "searched": {"PET-MAD": {"starts": 270, "forms": 231, "paths": 324}, "r²SCAN": {"forms": 27, "paths": 19, "further_tops_looked_at": 6}}, "forms": [{"form": "A", "Ru": {"height_A": -0.95, "neighbours_A": {"Ta": [2.45, 2.65], "Cu": [2.53, 2.55, 2.56, 2.56, 2.59, 2.6, 2.8, 2.86, 3.01]}, "next_atom_beyond_those_A": 3.2, "Voronoi_volume_A3": 13.3, "from_the_nearest_Cu_site_A": 0.21, "Bader_charge_e": -0.64, "moment_muB": 0.0}, "emptiest_Cu_site_before_it_was_emptied": {"height_A": -1.46, "neighbours_A": {"Cu": [2.38, 2.38, 2.38, 2.46, 2.46, 2.46, 2.48, 2.48, 2.48], "Ta": [2.48]}, "next_atom_beyond_those_A": 3.43, "Voronoi_volume_A3": 11.2}, "nearest_atom_to_that_site_now_A": 2.2, "Ru_to_that_A": 7.2, "over_the_lowest_form_eV": {"r²SCAN": 0.0}}, {"form": "B", "Ru": {"height_A": -0.9, "neighbours_A": {"Cu": [2.48, 2.51, 2.6, 2.63, 2.63, 2.64, 2.69, 2.75, 2.9], "Ta": [2.54, 2.61, 2.93]}, "next_atom_beyond_those_A": 3.39, "Voronoi_volume_A3": 13.1, "from_the_nearest_Cu_site_A": 0.16, "Bader_charge_e": -0.66, "moment_muB": -0.0}, "emptiest_Cu_site_before_it_was_emptied": {"height_A": -1.46, "neighbours_A": {"Cu": [2.38, 2.38, 2.38, 2.46, 2.46, 2.46, 2.48, 2.48, 2.48], "Ta": [2.48]}, "next_atom_beyond_those_A": 3.43, "Voronoi_volume_A3": 11.2}, "nearest_atom_to_that_site_now_A": 2.23, "Ru_to_that_A": 6.72, "over_the_lowest_form_eV": {"r²SCAN": 0.03}}, {"form": "C", "Ru": {"height_A": -0.9, "neighbours_A": {"Cu": [2.48, 2.53, 2.6, 2.61, 2.61, 2.7, 2.72, 2.77, 2.95], "Ta": [2.55, 2.61, 2.86]}, "next_atom_beyond_those_A": 3.37, "Voronoi_volume_A3": 13.2, "from_the_nearest_Cu_site_A": 0.14, "Bader_charge_e": -0.67, "moment_muB": -0.0}, "emptiest_Cu_site_before_it_was_emptied": {"height_A": -1.46, "neighbours_A": {"Cu": [2.38, 2.38, 2.38, 2.46, 2.46, 2.46, 2.48, 2.48, 2.48], "Ta": [2.48]}, "next_atom_beyond_those_A": 3.43, "Voronoi_volume_A3": 11.2}, "nearest_atom_to_that_site_now_A": 2.24, "Ru_to_that_A": 4.94, "over_the_lowest_form_eV": {"r²SCAN": 0.1}}, {"form": "D", "Ru": {"height_A": -0.94, "neighbours_A": {"Cu": [2.46, 2.49, 2.61, 2.65, 2.66, 2.67], "Ta": [2.47, 2.53]}, "next_atom_beyond_those_A": 3.03, "Voronoi_volume_A3": 14.7, "from_the_nearest_Cu_site_A": 0.28, "Bader_charge_e": -0.7, "moment_muB": 0.0}, "emptiest_Cu_site_before_it_was_emptied": {"height_A": -1.1, "neighbours_A": {"Cu": [2.42, 2.44, 2.44, 2.46, 2.46, 2.52, 2.67, 2.71, 3.0], "Ta": [2.56, 2.87]}, "next_atom_beyond_those_A": 3.23, "Voronoi_volume_A3": 12.6}, "nearest_atom_to_that_site_now_A": 2.2, "Ru_to_that_A": 2.26, "over_the_lowest_form_eV": {"r²SCAN": 0.76}}, {"form": "E", "Ru": {"height_A": -0.87, "neighbours_A": {"Ta": [2.48, 2.69, 2.82], "Cu": [2.58, 2.58, 2.66, 2.69, 2.72, 2.73, 2.76, 2.83, 2.87]}, "next_atom_beyond_those_A": 3.37, "Voronoi_volume_A3": 14.0, "from_the_nearest_Cu_site_A": 0.58, "Bader_charge_e": -0.63, "moment_muB": 0.0}, "emptiest_Cu_site_before_it_was_emptied": {"height_A": -1.13, "neighbours_A": {"Cu": [2.42, 2.44, 2.46, 2.48, 2.49, 2.52, 2.52, 2.74, 3.0], "Ta": [2.58, 2.9]}, "next_atom_beyond_those_A": 3.21, "Voronoi_volume_A3": 12.6}, "nearest_atom_to_that_site_now_A": 1.72, "Ru_to_that_A": 2.12, "host_atoms_well_off_their_sites": 2, "over_the_lowest_form_eV": {"r²SCAN": 0.89}}, {"form": "F", "Ru": {"height_A": -0.91, "neighbours_A": {"Cu": [2.47, 2.54, 2.58, 2.6, 2.61, 2.67, 2.78, 2.97], "Ta": [2.58, 2.59, 2.78]}, "next_atom_beyond_those_A": 3.36, "Voronoi_volume_A3": 13.9, "from_the_nearest_Cu_site_A": 0.14, "Bader_charge_e": -0.7, "moment_muB": 0.0}, "emptiest_Cu_site_before_it_was_emptied": {"height_A": -1.1, "neighbours_A": {"Cu": [2.42, 2.44, 2.44, 2.46, 2.46, 2.52, 2.67, 2.71, 3.0], "Ta": [2.56, 2.87]}, "next_atom_beyond_those_A": 3.23, "Voronoi_volume_A3": 12.6}, "nearest_atom_to_that_site_now_A": 2.14, "Ru_to_that_A": 2.56, "over_the_lowest_form_eV": {"r²SCAN": 0.94}}, {"form": "G", "Ru": {"height_A": -0.9, "neighbours_A": {"Cu": [2.5, 2.54, 2.55, 2.58, 2.63, 2.65, 2.76, 2.98], "Ta": [2.5, 2.58, 2.91]}, "next_atom_beyond_those_A": 3.36, "Voronoi_volume_A3": 13.7, "from_the_nearest_Cu_site_A": 0.16, "Bader_charge_e": -0.7, "moment_muB": 0.0}, "emptiest_Cu_site_before_it_was_emptied": {"height_A": -1.04, "neighbours_A": {"Cu": [2.39, 2.44, 2.51, 2.52, 2.55, 2.55, 2.57, 2.67, 3.0], "Ta": [2.64, 2.76, 2.98]}, "next_atom_beyond_those_A": 3.5, "Voronoi_volume_A3": 12.6}, "nearest_atom_to_that_site_now_A": 2.1, "Ru_to_that_A": 2.58, "over_the_lowest_form_eV": {"r²SCAN": 1.25}}], "lowest_form_over_the_lowest_state_of_Ru_here_eV": {"r²SCAN": 0.19, "PBEsol": 0.3}, "main_hops": [{"hop": 1, "between_forms": ["one that isn't listed", "one that isn't listed"], "atoms_that_move_A": [["Cu", 1.8]], "Cu_at_the_top": {"height_A": -0.99, "neighbours_A": {"Cu": [2.4, 2.44, 2.62, 2.68, 2.72, 2.87, 2.93], "Ta": [2.64, 2.68]}, "next_atom_beyond_those_A": 3.12, "Voronoi_volume_A3": 15.5, "Bader_charge_e": -0.18, "moment_muB": 0.0}, "top_over_the_lowest_form_eV": {"r²SCAN": 1.38}}, {"hop": 2, "between_forms": ["F", "G"], "atoms_that_move_A": [["Cu", 2.24]], "Cu_at_the_top": {"height_A": -1.0, "neighbours_A": {"Cu": [2.35, 2.44, 2.84, 2.89, 2.91, 2.98], "Ru": [2.48], "Ta": [2.62, 2.69, 2.9]}, "next_atom_beyond_those_A": 3.3, "Voronoi_volume_A3": 15.2, "Bader_charge_e": -0.21, "moment_muB": 0.0}, "top_over_its_two_ends_eV": {"r²SCAN": [0.44, 0.13]}, "top_over_the_lowest_form_eV": {"r²SCAN": 1.38}}, {"hop": 3, "between_forms": ["E", "D"], "atoms_that_move_A": [["Ru", 1.94], ["Cu", 1.0], ["Cu", 0.93], ["Cu", 0.8]], "Ru_at_the_top": {"height_A": -0.96, "neighbours_A": {"Ta": [2.39, 2.8, 3.07], "Cu": [2.47, 2.51, 2.57, 2.82, 2.84, 3.01, 3.01, 3.04, 3.07]}, "next_atom_beyond_those_A": 3.45, "Voronoi_volume_A3": 15.3, "Bader_charge_e": -0.63, "moment_muB": -0.0}, "top_over_its_two_ends_eV": {"r²SCAN": [0.5, 0.63]}, "top_over_the_lowest_form_eV": {"r²SCAN": 1.38}}, {"hop": 4, "between_forms": ["one that isn't listed", "one that isn't listed"], "atoms_that_move_A": [["Cu", 2.78], ["Cu", 2.47], ["Ru", 2.05]], "Ru_at_the_top": {"height_A": -0.89, "neighbours_A": {"Cu": [2.51, 2.56, 2.62, 2.78, 2.79, 2.87, 2.95], "Ta": [2.52, 2.56]}, "next_atom_beyond_those_A": 3.23, "Voronoi_volume_A3": 15.7, "Bader_charge_e": -0.65, "moment_muB": 0.0}, "top_over_the_lowest_form_eV": {"r²SCAN": 1.4}}], "lowest_route_along_[-101]": {"hops_in_a_repeat": 28, "repeat_A": {"[-101]": 2.53, "[1-21]": 8.76}, "highest_hop": 4, "migration_barrier_eV": {"r²SCAN": 1.4, "PBEsol": 1.34, "RPBE": 1.15}}, "lowest_route_along_[1-21]": {"hops_in_a_repeat": 28, "repeat_A": {"[-101]": 2.53, "[1-21]": 8.76}, "highest_hop": 4, "migration_barrier_eV": {"r²SCAN": 1.4, "PBEsol": 1.34, "RPBE": 1.15}}}, {"defect": "Ru as an interstitial, or on a site beside an interstitial Cu atom", "not_calculated": "The learned potential put this defect's forms, and any routes that it found, over 1 eV above another's."}], "result": {"in the perfect crystal": {"carried_in_r²SCAN_by": "Ru in place of Cu, with one Cu vacancy", "activation_energy_eV": {"r²SCAN": 2.39, "PBEsol": 2.56, "RPBE": 2.2}}, "along [-101]": {"carried_in_r²SCAN_by": "Ru in place of Cu, with one Cu vacancy", "activation_energy_eV": {"r²SCAN": 1.59, "PBEsol": 1.63, "RPBE": 1.46}}, "along [1-21]": {"carried_in_r²SCAN_by": "Ru in place of Cu, with one Cu vacancy", "activation_energy_eV": {"r²SCAN": 1.59, "PBEsol": 1.63, "RPBE": 1.46}}, "segregation_energy_eV_negative_if_bound": {"r²SCAN": -0.8, "PBEsol": -0.71, "RPBE": -0.78}, "easiest_top_over_the_lowest_state_in_the_perfect_crystal_eV": {"r²SCAN": 0.79, "PBEsol": 0.93, "RPBE": 0.68}, "easiest_direction_less_the_perfect_crystal_eV": {"r²SCAN": -0.8, "PBEsol": -0.93, "RPBE": -0.74}, "agreement": "The methods agree on the sign. In r²SCAN, PBEsol and RPBE the activation energy is lower along the interface. They span 0.19 eV, or 20% of the largest.", "with_the_segregation_energy_counted": {"about": "That difference plus the segregation energy is the change in the activation energy of the flux of Ru, while it's dilute and in equilibrium with the perfect crystal. A strongly bound one soon fills its sites, and then gains less.", "easiest_direction_less_the_perfect_crystal_eV": {"r²SCAN": -1.6, "PBEsol": -1.64, "RPBE": -1.52}, "agreement": "The methods agree on the sign. In r²SCAN, PBEsol and RPBE that flux has a lower activation energy along the interface. They span 0.12 eV, or 7% of the largest."}, "log10_rates": {"about": "The common logarithm of (kT/h) exp(−E/kT), per second, with that activation energy as E. The prefactor is assumed, and entropies and correlation are left out, so it may be off by a few powers of ten.", "at_100_C": {"easiest direction": {"r²SCAN": -8.6, "PBEsol": -9.1, "RPBE": -6.8, "spread": 2.3}, "perfect crystal": {"r²SCAN": -19.4, "PBEsol": -21.7, "RPBE": -16.8, "spread": 4.9}}, "at_400_C": {"easiest direction": {"r²SCAN": 1.2, "PBEsol": 0.9, "RPBE": 2.2, "spread": 1.3}, "perfect crystal": {"r²SCAN": -4.7, "PBEsol": -6.0, "RPBE": -3.3, "spread": 2.7}}}}, "structures": {"of": "Ru in place of Cu, with one Cu vacancy, at the interface, relaxed in r²SCAN", "cell_A": [[11.3773, 10.9478, 0.0], [-15.1698, 4.3791, 0.0], [0.0, 0.0, 24.4581]], "interface_at_z_A": 12.23, "symbols": "N N N N N N N N N Ta Ta Ta Ta Ta Ta Ta Ta Ta N N N N N N N N N Ta Ta Ta Ta Ta Ta Ta Ta Ta N N N N N N N N N Ta Ta Ta Ta Ta Ta Ta Ta Ta Cu Cu Cu Cu Cu Cu Cu Cu Cu Cu Cu Cu Cu Cu Cu Cu Cu Cu Cu Cu Cu Cu Cu Cu Cu Cu Cu Cu Cu Cu Cu Cu Cu Cu Cu Cu Cu Cu Cu Ta Ta Ta Ta Ta Ta Ta Ta Ta N N N N N N N N N Ta Ta Ta Ta Ta Ta Ta Ta Ta Ta Ta Ta Ta Ta Ta Ta Ta Ta Ta Ta Ta Ta Ta Ta Ta Ta Ta N N N N N N N N N Ta Ta Ta Ta Ta Ta Ta Ta Ta Ta Ta Ta Ta Ta Ta Ta Ta Ta Ta Ta Ta Ta Ta Ta Ta Ta Ta N N N N N N N N N Ta Ta Ta Ta Ta Ta Ta Ta Ta Ta Ta Ta Ta Ta Ta Ta Ta Ta Cu Cu Cu Cu Cu Cu Cu Cu Cu Cu Cu Cu Cu Cu Cu Cu Cu Cu Cu Cu Cu Cu Cu Cu Cu Cu Cu Cu Cu Cu Cu Cu Cu Cu Cu Cu Cu Cu Cu Cu Cu Cu Cu Cu Cu Cu Cu Cu Cu Cu Cu Cu Cu Cu Cu Cu Cu Cu Cu Cu Cu Cu Cu Cu Cu Cu Cu Cu Cu Cu Cu Cu Cu Cu Cu Cu Cu Cu Cu Cu Cu Cu Cu Cu Cu Cu Cu Cu Cu Cu Cu Cu Cu Cu Cu Cu Cu Cu Cu Cu Cu Cu Cu Cu Cu Cu Cu Cu Cu Cu Cu Cu Cu Cu Cu Cu Cu Cu Cu Cu Cu Cu Cu Cu Cu Cu Cu Cu Cu Cu Cu Cu Cu Cu Cu Cu Cu Cu Cu Cu Cu Cu Cu Cu Cu Cu Cu Cu Cu Cu Cu Cu Cu Cu Cu Cu Cu Cu Cu Cu Cu Cu Cu Cu Cu Cu Cu Cu Cu Cu Cu Cu Cu Cu Cu Cu Cu Cu Cu Cu Cu Cu Cu Cu Cu Cu Cu Cu Cu Cu Cu Cu Cu Cu Cu Cu Cu Cu Cu Cu Cu Cu Cu Cu Cu Cu Cu Cu Cu Cu Cu Cu Cu Cu Cu Cu Cu Cu Cu Cu Cu Cu Cu Cu Cu Cu Cu Cu Cu Cu Cu Cu Ru", "lowest_form_A": [[1.26, 7.54, 19.55], [5.49, 3.16, 19.59], [-1.69, 6.8, 19.56], [3.37, 5.35, 19.55], [2.53, 2.43, 19.56], [-4.65, 6.08, 19.56], [0.41, 4.61, 19.55], [-0.44, 1.72, 19.59], [-2.54, 3.87, 19.59], [0.0, 6.32, 20.85], [4.21, 1.93, 20.85], [-2.97, 5.6, 20.85], [2.1, 4.14, 20.85], [1.27, 1.22, 20.85], [2.94, 7.04, 20.85], [-0.84, 3.46, 20.9], [7.21, 2.64, 20.9], [5.0, 4.84, 20.9], [-5.07, 14.11, 19.55], [-0.83, 9.73, 19.59], [-8.01, 13.37, 19.56], [-2.95, 11.92, 19.55], [-3.79, 9.0, 19.56], [-10.97, 12.65, 19.56], [-5.91, 11.18, 19.55], [-6.76, 8.29, 19.59], [-8.87, 10.44, 19.59], [-6.32, 12.89, 20.85], [-2.11, 8.5, 20.85], [-9.29, 12.17, 20.85], [-4.23, 10.71, 20.85], [-5.05, 7.79, 20.85], [-3.38, 13.61, 20.85], [-7.16, 10.03, 20.9], [0.88, 9.21, 20.9], [-1.32, 11.41, 20.9], [3.78, 16.3, 19.55], [8.02, 11.92, 19.59], [0.84, 15.56, 19.56], [5.9, 14.11, 19.55], [5.06, 11.19, 19.56], [-2.12, 14.84, 19.56], [2.94, 13.37, 19.55], [2.09, 10.48, 19.59], [-0.02, 12.63, 19.59], [2.53, 15.08, 20.85], [6.74, 10.69, 20.85], [-0.44, 14.36, 20.85], [4.62, 12.9, 20.85], [3.8, 9.98, 20.85], [5.47, 15.8, 20.85], [1.68, 12.22, 20.9], [9.73, 11.4, 20.9], [7.53, 13.6, 20.9], [5.65, 5.27, 23.28], [-4.49, 5.15, 23.07], [0.28, 0.52, 23.12], [-0.79, 2.68, 23.28], [-1.87, 5.09, 23.12], [-3.38, 7.3, 23.03], [1.64, 2.77, 23.07], [0.53, 4.94, 23.03], [-0.96, 7.4, 23.07], [4.1, 3.13, 23.12], [3.03, 5.29, 23.03], [1.48, 7.28, 23.03], [6.5, 2.99, 23.28], [-0.67, 11.84, 23.28], [-10.81, 11.72, 23.07], [-6.04, 7.09, 23.12], [-7.12, 9.25, 23.28], [-8.19, 11.66, 23.12], [-9.7, 13.86, 23.03], [-4.68, 9.33, 23.07], [-5.79, 11.51, 23.03], [-7.28, 13.97, 23.07], [-2.22, 9.7, 23.12], [-3.29, 11.86, 23.03], [-4.84, 13.85, 23.03], [0.18, 9.56, 23.28], [8.18, 14.03, 23.28], [-1.96, 13.91, 23.07], [2.81, 9.28, 23.12], [1.73, 11.44, 23.28], [0.66, 13.85, 23.12], [-0.85, 16.05, 23.03], [4.17, 11.52, 23.07], [3.06, 13.7, 23.03], [1.57, 16.16, 23.07], [6.62, 11.89, 23.12], [5.56, 14.05, 23.03], [4.01, 16.04, 23.03], [9.03, 11.75, 23.28], [5.93, 1.48, 13.36], [3.76, 3.67, 13.29], [-3.37, 7.29, 13.26], [1.69, 5.84, 13.38], [0.82, 2.9, 13.33], [2.54, 8.72, 13.34], [-1.24, 5.12, 13.36], [6.74, 4.38, 13.38], [4.65, 6.55, 13.33], [1.26, 7.54, 14.67], [5.47, 3.16, 14.65], [-1.69, 6.82, 14.63], [3.38, 5.34, 14.66], [2.53, 2.41, 14.63], [-4.61, 6.08, 14.63], [0.43, 4.6, 14.67], [-0.43, 1.67, 14.67], [-2.52, 3.89, 14.66], [0.0, 6.32, 15.93], [4.22, 1.94, 15.92], [-2.94, 5.59, 15.91], [2.11, 4.13, 15.93], [1.27, 1.2, 15.92], [2.96, 7.05, 15.92], [-0.84, 3.4, 15.94], [7.17, 2.67, 15.94], [5.06, 4.86, 15.93], [5.89, 1.46, 18.29], [3.79, 3.64, 18.29], [-3.38, 7.3, 18.28], [1.68, 5.84, 18.27], [0.83, 2.91, 18.29], [8.85, 2.19, 18.29], [-1.27, 5.11, 18.29], [6.74, 4.38, 18.31], [4.64, 6.56, 18.28], [-0.39, 8.04, 13.34], [-2.56, 10.24, 13.35], [-9.69, 13.86, 13.13], [-4.64, 12.4, 13.4], [-5.51, 9.5, 13.35], [-3.81, 15.28, 13.35], [-7.56, 11.69, 13.35], [0.43, 10.95, 13.38], [-1.68, 13.11, 13.36], [-5.06, 14.1, 14.68], [-0.85, 9.73, 14.64], [-8.04, 13.39, 14.6], [-2.94, 11.92, 14.68], [-3.79, 8.98, 14.63], [-10.92, 12.67, 14.6], [-5.9, 11.18, 14.68], [-6.74, 8.25, 14.65], [-8.84, 10.47, 14.64], [-6.33, 12.89, 15.93], [-2.11, 8.51, 15.91], [-9.27, 12.16, 15.9], [-4.21, 10.69, 15.93], [-5.05, 7.78, 15.92], [-3.37, 13.62, 15.94], [-7.16, 9.97, 15.94], [0.85, 9.24, 15.93], [-1.26, 11.43, 15.94], [-0.43, 8.03, 18.28], [-2.53, 10.21, 18.29], [-9.7, 13.86, 18.28], [-4.64, 12.4, 18.28], [-5.49, 9.48, 18.28], [2.52, 8.76, 18.28], [-7.6, 11.67, 18.29], [0.42, 10.94, 18.31], [-1.69, 13.13, 18.29], [8.44, 10.22, 13.32], [6.3, 12.41, 13.35], [-0.85, 16.06, 13.24], [4.22, 14.59, 13.4], [3.35, 11.68, 13.33], [5.06, 17.47, 13.35], [1.31, 13.87, 13.34], [9.26, 13.12, 13.39], [7.17, 15.28, 13.36], [3.8, 16.3, 14.68], [7.99, 11.9, 14.65], [0.83, 15.58, 14.62], [5.91, 14.1, 14.68], [5.06, 11.15, 14.6], [-2.09, 14.84, 14.64], [2.96, 13.37, 14.68], [2.12, 10.44, 14.64], [0.02, 12.66, 14.65], [2.53, 15.08, 15.93], [6.74, 10.69, 15.91], [-0.42, 14.35, 15.92], [4.64, 12.88, 15.93], [3.8, 9.97, 15.91], [5.49, 15.81, 15.94], [1.69, 12.16, 15.93], [9.68, 11.42, 15.94], [7.59, 13.61, 15.94], [8.42, 10.22, 18.29], [6.32, 12.4, 18.29], [-0.85, 16.05, 18.28], [4.21, 14.59, 18.28], [3.36, 11.67, 18.28], [11.37, 10.95, 18.29], [1.25, 13.86, 18.29], [9.26, 13.13, 18.31], [7.16, 15.32, 18.29], [6.74, 4.38, 0.89], [-3.36, 4.44, 0.81], [-4.64, 6.58, 0.72], [0.46, 2.14, 0.81], [-0.81, 4.33, 0.76], [-2.12, 6.56, 0.72], [2.96, 2.18, 0.72], [1.73, 4.36, 0.68], [0.38, 6.53, 0.68], [5.41, 2.18, 0.81], [4.23, 4.44, 0.76], [2.93, 6.62, 0.69], [7.94, 2.18, 0.76], [-0.84, 1.45, 2.86], [-2.11, 3.66, 2.86], [-3.38, 5.86, 2.83], [1.7, 1.46, 2.83], [0.43, 3.65, 2.82], [-0.85, 5.84, 2.8], [4.2, 1.45, 2.84], [2.95, 3.65, 2.8], [1.68, 5.84, 2.78], [0.42, 8.01, 2.82], [5.46, 3.65, 2.86], [4.2, 5.86, 2.83], [2.95, 8.04, 2.81], [-2.11, 5.11, 4.88], [-3.37, 7.3, 4.88], [1.68, 2.93, 4.88], [0.42, 5.12, 4.89], [-0.83, 7.3, 4.88], [4.21, 2.93, 4.89], [2.94, 5.12, 4.89], [1.69, 7.29, 4.89], [6.75, 2.93, 4.89], [5.48, 5.13, 4.9], [-4.64, 5.11, 4.89], [0.42, 0.73, 4.89], [-0.85, 2.92, 4.89], [-0.83, 4.37, 6.96], [-2.1, 6.56, 6.91], [2.97, 2.22, 6.92], [1.7, 4.39, 6.98], [0.43, 6.56, 6.99], [5.5, 2.21, 6.93], [4.25, 4.42, 6.95], [2.95, 6.57, 7.0], [7.99, 2.2, 6.97], [6.76, 4.4, 6.95], [-3.37, 4.37, 6.94], [-4.66, 6.58, 6.92], [0.41, 2.21, 6.94], [0.48, 3.66, 9.08], [-0.86, 5.77, 9.01], [4.27, 1.44, 8.9], [3.08, 3.72, 9.01], [1.71, 5.84, 9.1], [0.39, 8.01, 9.07], [5.54, 3.64, 9.02], [4.27, 5.93, 9.09], [2.89, 8.08, 9.06], [-0.84, 1.52, 9.03], [-2.12, 3.64, 9.03], [-3.41, 5.83, 8.9], [1.7, 1.55, 8.93], [0.45, 5.11, 11.17], [-0.97, 7.02, 11.09], [4.62, 2.54, 11.11], [3.1, 5.48, 11.2], [1.56, 7.39, 11.2], [6.98, 2.89, 11.18], [5.41, 4.87, 11.15], [-4.86, 5.37, 11.12], [0.56, 1.12, 11.1], [-0.88, 3.1, 11.17], [-2.45, 5.06, 11.09], [-3.38, 7.33, 10.76], [0.42, 10.95, 0.89], [-9.68, 11.02, 0.82], [-10.96, 13.15, 0.73], [-5.86, 8.71, 0.81], [-7.13, 10.9, 0.76], [-8.44, 13.13, 0.73], [-3.36, 8.75, 0.72], [-4.59, 10.94, 0.68], [-5.94, 13.1, 0.69], [-0.91, 8.74, 0.81], [-2.09, 11.01, 0.76], [-3.39, 13.19, 0.68], [1.62, 8.75, 0.76], [-7.15, 8.03, 2.85], [-8.43, 10.24, 2.86], [-9.7, 12.43, 2.85], [-4.62, 8.03, 2.83], [-5.88, 10.23, 2.82], [-7.17, 12.41, 2.82], [-2.12, 8.02, 2.83], [-3.37, 10.22, 2.8], [-4.63, 12.41, 2.78], [-5.91, 14.58, 2.83], [-0.85, 10.21, 2.85], [-2.12, 12.42, 2.82], [-3.37, 14.6, 2.81], [-8.42, 11.7, 4.92], [-9.69, 13.87, 4.93], [-4.63, 9.51, 4.88], [-5.89, 11.7, 4.89], [-7.16, 13.87, 4.92], [-2.1, 9.5, 4.88], [-3.37, 11.69, 4.89], [-4.63, 13.87, 4.9], [0.44, 9.49, 4.89], [-0.84, 11.68, 4.89], [-10.96, 11.68, 4.92], [-5.9, 7.31, 4.88], [-7.16, 9.51, 4.89], [-7.14, 10.96, 6.97], [-8.41, 13.15, 6.99], [-3.36, 8.79, 6.91], [-4.62, 10.97, 6.98], [-5.89, 13.15, 7.0], [-0.82, 8.77, 6.93], [-2.09, 10.98, 6.96], [-3.37, 13.15, 6.99], [1.68, 8.75, 6.97], [0.44, 10.95, 6.95], [-9.67, 10.97, 6.98], [-10.96, 13.14, 7.0], [-5.91, 8.78, 6.92], [-5.85, 10.21, 9.07], [-7.17, 12.34, 9.05], [-2.06, 8.02, 8.89], [-3.28, 10.26, 9.02], [-4.63, 12.43, 9.1], [-5.98, 14.6, 9.12], [-0.81, 10.22, 9.02], [-2.11, 12.47, 9.09], [-3.46, 14.68, 9.04], [-7.16, 8.07, 9.02], [-8.42, 10.21, 9.04], [-9.69, 12.45, 9.06], [-4.63, 8.09, 8.89], [-4.32, 9.59, 11.11], [-5.88, 11.59, 11.2], [-7.52, 13.47, 11.16], [-1.89, 9.26, 11.08], [-3.33, 11.81, 11.2], [-4.86, 13.86, 11.21], [0.51, 9.52, 11.16], [-0.96, 11.55, 11.18], [-5.77, 7.65, 11.09], [-7.2, 9.59, 11.17], [-8.84, 11.47, 11.14], [-11.11, 12.23, 11.17], [9.26, 13.13, 0.89], [-0.82, 13.2, 0.81], [-2.11, 15.34, 0.72], [2.99, 10.9, 0.82], [1.73, 13.09, 0.76], [0.41, 15.32, 0.72], [5.48, 10.94, 0.73], [4.26, 13.12, 0.69], [2.91, 15.29, 0.68], [7.94, 10.93, 0.82], [6.76, 13.19, 0.77], [5.46, 15.38, 0.68], [10.46, 10.93, 0.77], [1.7, 10.21, 2.86], [0.43, 12.42, 2.86], [-0.85, 14.61, 2.84], [4.23, 10.22, 2.86], [2.97, 12.42, 2.83], [1.68, 14.6, 2.8], [6.73, 10.21, 2.86], [5.48, 12.41, 2.82], [4.21, 14.6, 2.78], [2.94, 16.78, 2.82], [7.98, 12.4, 2.87], [6.72, 14.61, 2.82], [5.47, 16.79, 2.8], [0.43, 13.87, 4.89], [-0.84, 16.06, 4.89], [4.22, 11.69, 4.92], [2.96, 13.88, 4.9], [1.7, 16.06, 4.89], [6.73, 11.68, 4.92], [5.47, 13.88, 4.9], [4.22, 16.06, 4.89], [9.26, 11.68, 4.91], [8.0, 13.87, 4.9], [-2.11, 13.87, 4.89], [2.96, 9.48, 4.92], [1.7, 11.68, 4.9], [1.71, 13.12, 6.97], [0.44, 15.32, 6.92], [5.48, 10.96, 7.0], [4.22, 13.15, 7.01], [2.95, 15.33, 7.0], [8.0, 10.96, 6.99], [6.74, 13.16, 6.98], [5.47, 15.34, 7.0], [10.51, 10.96, 6.98], [9.26, 13.15, 6.96], [-0.83, 13.12, 6.93], [-2.13, 15.34, 6.93], [2.96, 10.94, 6.99], [3.01, 12.34, 9.11], [1.67, 14.48, 9.03], [6.73, 10.2, 9.06], [5.56, 12.44, 9.06], [4.22, 14.59, 9.1], [2.91, 16.76, 9.1], [8.04, 12.43, 9.04], [6.75, 14.66, 9.09], [5.41, 16.86, 9.03], [1.68, 10.24, 9.04], [0.4, 12.38, 9.02], [-0.88, 14.58, 8.9], [4.25, 10.22, 9.07], [4.75, 11.57, 11.16], [3.12, 13.64, 11.21], [1.62, 15.59, 11.16], [7.14, 11.44, 11.14], [5.6, 13.94, 11.21], [4.1, 16.02, 11.2], [9.51, 11.73, 11.17], [7.99, 13.79, 11.17], [-2.41, 14.15, 11.14], [2.96, 9.97, 11.14], [1.53, 11.88, 11.17], [-0.02, 13.78, 11.11], [-0.81, 16.06, 10.76], [2.14, 3.13, 11.28]], "top_of_the_easiest_route_A": [[1.26, 7.54, 19.55], [5.49, 3.16, 19.59], [-1.69, 6.8, 19.56], [3.37, 5.35, 19.55], [2.53, 2.43, 19.56], [-4.65, 6.08, 19.56], [0.41, 4.61, 19.55], [-0.44, 1.72, 19.59], [-2.54, 3.87, 19.59], [0.0, 6.32, 20.85], [4.21, 1.93, 20.85], [-2.97, 5.6, 20.85], [2.1, 4.14, 20.85], [1.27, 1.22, 20.85], [2.94, 7.04, 20.85], [-0.84, 3.46, 20.9], [7.21, 2.64, 20.9], [5.0, 4.84, 20.9], [-5.07, 14.11, 19.55], [-0.83, 9.73, 19.59], [-8.01, 13.37, 19.56], [-2.95, 11.92, 19.55], [-3.79, 9.0, 19.56], [-10.97, 12.65, 19.56], [-5.91, 11.18, 19.55], [-6.76, 8.29, 19.59], [-8.87, 10.44, 19.59], [-6.32, 12.89, 20.85], [-2.11, 8.5, 20.85], [-9.29, 12.17, 20.85], [-4.23, 10.71, 20.85], [-5.05, 7.79, 20.85], [-3.38, 13.61, 20.85], [-7.16, 10.03, 20.9], [0.88, 9.21, 20.9], [-1.32, 11.41, 20.9], [3.78, 16.3, 19.55], [8.02, 11.92, 19.59], [0.84, 15.56, 19.56], [5.9, 14.11, 19.55], [5.06, 11.19, 19.56], [-2.12, 14.84, 19.56], [2.94, 13.37, 19.55], [2.09, 10.48, 19.59], [-0.02, 12.63, 19.59], [2.53, 15.08, 20.85], [6.74, 10.69, 20.85], [-0.44, 14.36, 20.85], [4.62, 12.9, 20.85], [3.8, 9.98, 20.85], [5.47, 15.8, 20.85], [1.68, 12.22, 20.9], [9.73, 11.4, 20.9], [7.53, 13.6, 20.9], [5.65, 5.27, 23.28], [-4.49, 5.15, 23.07], [0.28, 0.52, 23.12], [-0.79, 2.68, 23.28], [-1.87, 5.09, 23.12], [-3.38, 7.3, 23.03], [1.64, 2.77, 23.07], [0.53, 4.94, 23.03], [-0.96, 7.4, 23.07], [4.1, 3.13, 23.12], [3.03, 5.29, 23.03], [1.48, 7.28, 23.03], [6.5, 2.99, 23.28], [-0.67, 11.84, 23.28], [-10.81, 11.72, 23.07], [-6.04, 7.09, 23.12], [-7.12, 9.25, 23.28], [-8.19, 11.66, 23.12], [-9.7, 13.86, 23.03], [-4.68, 9.33, 23.07], [-5.79, 11.51, 23.03], [-7.28, 13.97, 23.07], [-2.22, 9.7, 23.12], [-3.29, 11.86, 23.03], [-4.84, 13.85, 23.03], [0.18, 9.56, 23.28], [8.18, 14.03, 23.28], [-1.96, 13.91, 23.07], [2.81, 9.28, 23.12], [1.73, 11.44, 23.28], [0.66, 13.85, 23.12], [-0.85, 16.05, 23.03], [4.17, 11.52, 23.07], [3.06, 13.7, 23.03], [1.57, 16.16, 23.07], [6.62, 11.89, 23.12], [5.56, 14.05, 23.03], [4.01, 16.04, 23.03], [9.03, 11.75, 23.28], [5.89, 1.48, 13.36], [3.76, 3.66, 13.35], [-3.35, 7.31, 13.27], [1.69, 5.83, 13.39], [0.82, 2.93, 13.34], [2.53, 8.72, 13.34], [-1.22, 5.11, 13.34], [6.72, 4.34, 13.33], [4.65, 6.51, 13.34], [1.27, 7.54, 14.68], [5.46, 3.16, 14.67], [-1.68, 6.82, 14.63], [3.38, 5.35, 14.68], [2.52, 2.41, 14.64], [-4.58, 6.08, 14.66], [0.43, 4.61, 14.68], [-0.42, 1.69, 14.65], [-2.51, 3.9, 14.65], [0.0, 6.32, 15.94], [4.21, 1.94, 15.93], [-2.93, 5.59, 15.92], [2.11, 4.12, 15.94], [1.26, 1.21, 15.92], [2.96, 7.06, 15.93], [-0.84, 3.4, 15.94], [7.17, 2.68, 15.94], [5.07, 4.86, 15.93], [5.89, 1.46, 18.29], [3.79, 3.64, 18.29], [-3.37, 7.3, 18.28], [1.68, 5.84, 18.28], [0.84, 2.91, 18.29], [8.85, 2.19, 18.29], [-1.27, 5.1, 18.29], [6.74, 4.38, 18.31], [4.64, 6.56, 18.28], [-0.38, 8.04, 13.35], [-2.54, 10.24, 13.35], [-9.69, 13.86, 13.25], [-4.64, 12.4, 13.39], [-5.5, 9.5, 13.37], [-3.8, 15.29, 13.34], [-7.55, 11.66, 13.33], [0.43, 10.95, 13.38], [-1.68, 13.1, 13.36], [-5.06, 14.11, 14.68], [-0.84, 9.73, 14.65], [-8.02, 13.38, 14.62], [-2.95, 11.92, 14.68], [-3.78, 8.99, 14.64], [-10.93, 12.64, 14.62], [-5.9, 11.19, 14.68], [-6.74, 8.26, 14.66], [-8.83, 10.44, 14.63], [-6.33, 12.89, 15.93], [-2.1, 8.51, 15.92], [-9.27, 12.16, 15.9], [-4.21, 10.69, 15.94], [-5.04, 7.78, 15.93], [-3.37, 13.62, 15.94], [-7.17, 9.96, 15.93], [0.86, 9.24, 15.93], [-1.25, 11.43, 15.94], [-0.43, 8.03, 18.29], [-2.53, 10.21, 18.29], [-9.7, 13.86, 18.27], [-4.64, 12.4, 18.28], [-5.49, 9.48, 18.29], [2.52, 8.76, 18.29], [-7.6, 11.67, 18.29], [0.42, 10.94, 18.31], [-1.69, 13.13, 18.29], [8.45, 10.23, 13.35], [6.28, 12.45, 13.34], [-0.86, 16.05, 13.27], [4.2, 14.67, 13.32], [3.34, 11.72, 13.35], [5.08, 17.49, 13.37], [1.3, 13.89, 13.35], [9.27, 13.14, 13.38], [7.16, 15.31, 13.36], [3.79, 16.3, 14.69], [7.98, 11.92, 14.64], [0.81, 15.56, 14.66], [5.88, 14.12, 14.66], [5.06, 11.18, 14.61], [-2.1, 14.84, 14.63], [2.97, 13.4, 14.66], [2.13, 10.45, 14.64], [0.01, 12.66, 14.65], [2.52, 15.07, 15.94], [6.74, 10.7, 15.91], [-0.42, 14.34, 15.92], [4.64, 12.89, 15.92], [3.8, 9.97, 15.91], [5.5, 15.8, 15.95], [1.69, 12.16, 15.93], [9.69, 11.43, 15.93], [7.59, 13.62, 15.93], [8.42, 10.22, 18.28], [6.32, 12.4, 18.29], [-0.85, 16.05, 18.28], [4.21, 14.59, 18.28], [3.36, 11.67, 18.28], [11.37, 10.95, 18.29], [1.25, 13.86, 18.29], [9.26, 13.13, 18.31], [7.17, 15.32, 18.29], [6.74, 4.37, 0.88], [-3.36, 4.44, 0.81], [-4.64, 6.58, 0.72], [0.46, 2.14, 0.81], [-0.81, 4.33, 0.76], [-2.13, 6.56, 0.72], [2.95, 2.18, 0.72], [1.73, 4.36, 0.68], [0.38, 6.52, 0.68], [5.4, 2.17, 0.81], [4.23, 4.43, 0.76], [2.93, 6.62, 0.68], [7.94, 2.17, 0.76], [-0.84, 1.45, 2.85], [-2.11, 3.66, 2.85], [-3.38, 5.85, 2.83], [1.7, 1.45, 2.83], [0.43, 3.65, 2.82], [-0.85, 5.83, 2.8], [4.19, 1.44, 2.83], [2.94, 3.64, 2.8], [1.68, 5.83, 2.78], [0.41, 8.01, 2.82], [5.46, 3.63, 2.85], [4.19, 5.84, 2.82], [2.94, 8.02, 2.8], [-2.11, 5.1, 4.89], [-3.37, 7.29, 4.89], [1.68, 2.92, 4.89], [0.42, 5.11, 4.89], [-0.84, 7.29, 4.89], [4.2, 2.92, 4.88], [2.94, 5.1, 4.89], [1.68, 7.28, 4.89], [6.74, 2.91, 4.89], [5.47, 5.1, 4.89], [-4.64, 5.09, 4.89], [0.42, 0.72, 4.89], [-0.85, 2.92, 4.89], [-0.83, 4.35, 6.97], [-2.1, 6.54, 6.93], [2.95, 2.2, 6.92], [1.68, 4.38, 6.99], [0.42, 6.56, 7.0], [5.48, 2.19, 6.91], [4.22, 4.39, 6.96], [2.94, 6.56, 6.99], [7.98, 2.18, 6.96], [6.75, 4.36, 6.96], [-3.37, 4.35, 6.94], [-4.65, 6.56, 6.92], [0.41, 2.19, 6.94], [0.48, 3.6, 9.1], [-0.86, 5.72, 9.04], [4.25, 1.45, 8.92], [3.05, 3.68, 9.03], [1.69, 5.83, 9.1], [0.36, 7.99, 9.1], [5.51, 3.62, 9.01], [4.23, 5.88, 9.08], [2.87, 8.08, 9.03], [-0.85, 1.48, 9.03], [-2.14, 3.62, 9.04], [-3.42, 5.8, 8.9], [1.7, 1.49, 8.92], [2.22, 2.98, 11.17], [0.56, 4.92, 11.21], [-0.97, 6.84, 11.16], [4.73, 2.62, 11.14], [3.07, 5.26, 11.2], [1.52, 7.28, 11.2], [5.43, 4.94, 11.13], [-5.12, 5.4, 11.18], [0.54, 1.19, 11.11], [-0.97, 3.09, 11.17], [-2.63, 4.97, 11.14], [-3.38, 7.25, 10.78], [0.41, 10.94, 0.88], [-9.68, 11.0, 0.81], [-10.96, 13.14, 0.72], [-5.86, 8.7, 0.81], [-7.13, 10.89, 0.76], [-8.45, 13.12, 0.72], [-3.37, 8.75, 0.72], [-4.59, 10.93, 0.68], [-5.94, 13.09, 0.68], [-0.92, 8.74, 0.81], [-2.09, 11.0, 0.76], [-3.39, 13.19, 0.69], [1.62, 8.74, 0.76], [-7.16, 8.01, 2.85], [-8.43, 10.22, 2.85], [-9.7, 12.42, 2.83], [-4.63, 8.02, 2.84], [-5.89, 10.22, 2.82], [-7.17, 12.4, 2.8], [-2.12, 8.01, 2.83], [-3.38, 10.21, 2.8], [-4.64, 12.4, 2.78], [-5.91, 14.57, 2.82], [-0.87, 10.2, 2.86], [-2.13, 12.41, 2.82], [-3.38, 14.59, 2.8], [-8.43, 11.67, 4.88], [-9.7, 13.86, 4.89], [-4.64, 9.49, 4.89], [-5.9, 11.68, 4.89], [-7.16, 13.86, 4.88], [-2.12, 9.48, 4.89], [-3.38, 11.67, 4.9], [-4.64, 13.85, 4.89], [0.42, 9.48, 4.89], [-0.85, 11.67, 4.89], [-10.97, 11.66, 4.88], [-5.91, 7.29, 4.89], [-7.17, 9.48, 4.89], [-7.15, 10.92, 6.96], [-8.42, 13.12, 6.92], [-3.37, 8.76, 6.93], [-4.64, 10.94, 7.0], [-5.9, 13.12, 6.99], [-0.83, 8.76, 6.94], [-2.1, 10.96, 6.97], [-3.38, 13.13, 7.0], [1.66, 8.75, 6.97], [0.42, 10.94, 6.95], [-9.69, 10.92, 6.92], [-10.98, 13.13, 6.92], [-5.93, 8.75, 6.96], [-5.86, 10.16, 9.09], [-7.18, 12.3, 9.02], [-2.07, 7.99, 8.92], [-3.28, 10.24, 9.03], [-4.64, 12.39, 9.1], [-5.95, 14.56, 9.09], [-0.81, 10.2, 9.03], [-2.1, 12.46, 9.09], [-3.45, 14.65, 9.04], [-7.21, 8.0, 9.12], [-8.44, 10.18, 9.01], [-9.73, 12.38, 8.9], [-4.64, 8.06, 8.92], [-4.16, 9.59, 11.17], [-5.81, 11.49, 11.2], [-7.27, 13.45, 11.14], [-1.77, 9.14, 11.12], [-3.28, 11.85, 11.21], [-4.81, 13.85, 11.2], [0.62, 9.49, 11.17], [-0.92, 11.49, 11.17], [-11.22, 11.99, 11.14], [-5.72, 7.8, 11.16], [-7.28, 9.59, 11.15], [-8.82, 11.54, 11.09], [-9.67, 13.85, 10.76], [9.26, 13.13, 0.88], [-0.83, 13.2, 0.81], [-2.12, 15.34, 0.72], [2.99, 10.89, 0.81], [1.72, 13.08, 0.76], [0.4, 15.31, 0.72], [5.48, 10.94, 0.72], [4.26, 13.12, 0.68], [2.9, 15.28, 0.68], [7.93, 10.93, 0.81], [6.76, 13.19, 0.76], [5.46, 15.38, 0.68], [10.46, 10.93, 0.76], [1.69, 10.2, 2.85], [0.41, 12.41, 2.85], [-0.86, 14.6, 2.83], [4.22, 10.21, 2.83], [2.96, 12.4, 2.81], [1.68, 14.59, 2.8], [6.72, 10.2, 2.83], [5.47, 12.4, 2.8], [4.21, 14.59, 2.77], [2.94, 16.76, 2.82], [7.99, 12.39, 2.85], [6.72, 14.6, 2.82], [5.47, 16.78, 2.8], [0.42, 13.86, 4.89], [-0.85, 16.05, 4.89], [4.21, 11.68, 4.89], [2.95, 13.86, 4.88], [1.69, 16.05, 4.87], [6.74, 11.67, 4.88], [5.47, 13.86, 4.89], [4.21, 16.04, 4.89], [9.27, 11.67, 4.89], [8.0, 13.86, 4.89], [-2.12, 13.85, 4.89], [2.94, 9.48, 4.89], [1.68, 11.67, 4.89], [1.69, 13.11, 6.96], [0.43, 15.3, 6.92], [5.48, 10.96, 6.92], [4.22, 13.14, 6.99], [2.95, 15.3, 6.96], [8.02, 10.95, 6.93], [6.75, 13.15, 6.96], [5.47, 15.32, 6.99], [10.51, 10.94, 6.97], [9.27, 13.13, 6.95], [-0.85, 13.11, 6.94], [-2.13, 15.32, 6.93], [2.93, 10.95, 6.94], [3.0, 12.38, 9.08], [1.66, 14.49, 9.02], [6.78, 10.2, 8.9], [5.57, 12.45, 9.03], [4.21, 14.63, 9.13], [2.87, 16.72, 9.0], [8.04, 12.39, 9.03], [6.74, 14.65, 9.1], [5.4, 16.85, 9.02], [1.68, 10.24, 9.03], [0.4, 12.37, 9.03], [-0.88, 14.57, 8.92], [4.22, 10.26, 8.91], [4.63, 11.74, 11.13], [3.05, 13.72, 11.18], [1.56, 15.59, 11.15], [7.06, 11.35, 11.12], [5.54, 14.0, 11.18], [9.46, 11.68, 11.17], [7.9, 13.68, 11.18], [-2.38, 14.21, 11.15], [3.06, 9.9, 11.11], [1.6, 11.82, 11.16], [-0.0, 13.72, 11.12], [-0.8, 16.05, 10.79], [7.41, 1.88, 11.34]]}, "run_times": ["search for forms and paths on the learned potential PET-MAD, 8 runs (107 to 435 atoms): 4 to 2,925 s each on 8 vCPUs (AMD EPYC, AMD EPYC 9755, Intel Xeon).", "search for forms and paths on the learned potential PET-MAD, 2 runs (434 to 436 atoms): 4,659 to 14,418 s each on 60 vCPUs (AMD EPYC).", "force constants on the learned potential PET-MAD, from which DFT's optimiser starts, 47 runs (434 to 435 atoms): 47 to 159 s each on 32 vCPUs (AMD EPYC 9755, Intel Xeon 6975P-C).", "r²SCAN relaxations of forms, paths and saddles in the DFT code, 50 runs (434 to 435 atoms): 113 to 777 s each on one H100.", "search for forms and paths on the learned potential PET-MAD, 8 runs (434 to 435 atoms): 1 to 970 s each on 32 vCPUs (AMD EPYC 9755, Intel Xeon 6975P-C).", "r²SCAN single point, with a search for lower electronic states, in the DFT code, 22 runs (107 to 435 atoms): 32 to 393 s each on one H100.", "PBEsol stresses of the perfect crystal, for its lattice, in the DFT code (1 atoms): 4 s on 16 vCPUs (AMD EPYC).", "PBEsol single point, with a search for lower electronic states, in the DFT code, 12 runs (107 to 435 atoms): 23 to 134 s each on one H100.", "RPBE stresses of the perfect crystal, for its lattice, in the DFT code (1 atoms): 5 s on 16 vCPUs (AMD EPYC).", "RPBE single point, with a search for lower electronic states, in the DFT code, 12 runs (107 to 435 atoms): 26 to 223 s each on one H100.", "r²SCAN relaxations of forms, paths and saddles in the DFT code, 7 runs (107 to 108 atoms): 246 to 1,518 s each on 16 vCPUs (AMD EPYC, AMD EPYC 9755, Intel Xeon Platinum 8488C)."]}